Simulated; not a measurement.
{"material": "amorphous Ge₃₄As₂₁Se₄₅", "nominal_atomic_percent": {"As": 21.0, "Ge": 34.0, "Se": 45.0}, "how_its_cells_were_made": "A learned potential (a NEP) cooled 6 melts of about 100 atoms (starting temperature 1200 K) at 0.7 K/ps, under 0.3 GPa, and another, PET-MAD, annealed them. VASP, in r²SCAN+rVV10 without spin, then relaxed each glass's atoms and volume at 0 K. The melts were cooled under a load, which was chosen to bring six trial glasses near their measured densities. So fast a quench leaves more disorder than a real glass has, and the composition may really crystallise or unmix.", "cell": "Number 3 of 6. One cell's values scatter about the glass's.", "atoms_in_the_cell": {"As": 20, "Ge": 33, "Se": 44}, "structure": {"method": "A learned potential's quench, last relaxed in r²SCAN+rVV10 by our DFT code.", "cubic_cell_side_angstrom": 13.866, "positions_angstrom": {"As": [[11.2, 5.13, 2.44], [1.0, 6.25, 9.8], [9.79, 10.24, 9.38], [11.89, 10.01, 6.2], [6.77, 10.3, 12.12], [8.84, 4.64, 2.8], [3.11, 6.15, 8.49], [13.71, 11.77, 13.65], [13.69, 7.77, 2.47], [11.87, 12.56, 12.25], [5.38, 6.31, 1.06], [10.63, 10.23, 1.59], [9.11, 9.52, 11.68], [0.21, 9.33, 13.13], [12.17, 13.17, 5.26], [12.48, 11.81, 1.97], [0.88, 1.19, 0.13], [1.64, 13.74, 2.16], [12.21, 8.52, 0.69], [3.4, 11.82, 7.92]], "Ge": [[6.38, 3.98, 9.49], [7.65, 2.48, 12.57], [5.88, 6.13, 12.48], [3.5, 1.21, 3.0], [2.38, 6.39, 11.8], [10.82, 6.5, 0.38], [5.48, 7.18, 5.51], [11.96, 11.04, 10.33], [5.47, 12.66, 5.73], [10.97, 1.32, 4.71], [0.14, 10.13, 2.95], [11.77, 3.7, 11.45], [0.18, 0.82, 10.42], [0.86, 8.72, 9.21], [5.5, 13.7, 3.45], [3.16, 12.03, 1.24], [9.71, 12.54, 5.86], [11.91, 7.02, 4.0], [0.12, 2.16, 3.69], [5.58, 10.61, 8.45], [9.81, 1.7, 10.03], [5.62, 8.29, 11.25], [6.92, 5.15, 6.07], [2.82, 0.48, 12.59], [1.38, 7.6, 5.11], [12.64, 8.25, 7.74], [4.0, 2.84, 1.18], [8.9, 13.69, 2.11], [1.72, 3.59, 0.69], [10.03, 11.28, 13.24], [12.41, 13.62, 7.65], [7.56, 6.75, 2.2], [3.65, 3.87, 5.67]], "Se": [[13.52, 11.66, 8.61], [10.86, 3.64, 9.23], [5.98, 4.05, 1.49], [10.78, 1.26, 2.27], [0.16, 3.14, 11.46], [5.92, 8.28, 8.89], [2.6, 8.17, 7.17], [13.82, 1.53, 8.06], [12.76, 8.91, 11.18], [8.99, 1.1, 5.9], [11.29, 5.95, 11.98], [7.18, 1.34, 2.74], [0.81, 4.29, 2.77], [7.73, 4.87, 11.6], [5.36, 11.75, 2.13], [2.28, 9.89, 1.94], [4.08, 4.75, 11.67], [2.12, 4.26, 7.44], [0.35, 10.15, 5.35], [6.98, 8.29, 3.84], [6.3, 11.86, 10.39], [2.42, 1.85, 5.07], [3.18, 11.99, 12.72], [7.94, 5.31, 8.22], [3.42, 11.45, 5.53], [10.49, 8.76, 4.72], [10.37, 1.96, 12.41], [12.28, 3.25, 5.09], [3.35, 8.6, 12.02], [5.78, 2.99, 6.14], [8.7, 7.63, 0.29], [4.88, 1.25, 13.51], [3.76, 5.75, 4.24], [9.12, 4.84, 5.16], [2.66, 1.06, 10.35], [7.01, 11.0, 6.54], [10.35, 13.48, 9.06], [4.71, 13.84, 7.69], [8.84, 11.85, 3.53], [1.21, 5.84, 13.8], [7.45, 1.59, 10.14], [10.47, 7.93, 8.83], [8.38, 12.99, 13.73], [13.15, 6.43, 6.09]]}}, "density": {"method": "The volume that VASP's r²SCAN+rVV10 gave after the learned potential's quench.", "known_error": "It was about 4% under the measured density in 32 chalcogenide glasses and films.", "g_per_cm3": 4.59}, "thermal_conductivity": {"method": "Calculated by the harmonic theory of Allen and Feldman, in r²SCAN+rVV10 without spin, by our plane-wave PAW DFT code. That relaxed the cell's atoms again at its volume, to 0.003 eV/Å, and found its force constants by perturbation theory, at 300 eV and Γ. They were interpolated to 4×4×4 wavevectors, with the long-ranged forces of the Born charges. A mode's diffusivity sums its couplings to the others by the heat flux, and we gave that sum's delta function a Gaussian's standard deviation of 0.45 meV, which is four spacings of the lower half of the modes. The modes have Bose–Einstein statistics, and the structure is frozen at every temperature. Anharmonicity, the long free paths of sound waves, any electrons' heat and a film's interfaces are left out.", "known_error": "It usually reads low, and it failed its check on changes. For about 35 chalcogenide glasses and films at room temperature, it gave a median of about 0.75 of the measured value, and 0.6 to 1.15 for eight in ten. Most bulk selenides read about 0.7, as did Ge₂Sb₂Te₅, the best-measured film, while one laboratory's films and two Te-rich glasses mostly read high. It followed the changes among bulk Ge–Ga–Se glasses, but among like tellurides it did worse than assuming none. Other temperatures are unchecked, and many such glasses soften or crystallise below 600 K.", "at_300_k_w_per_m_k": 0.17, "along_x_y_and_z_at_300_k_w_per_m_k": [0.157, 0.149, 0.205], "by_temperature_w_per_m_k": {"100 K": 0.149, "150 K": 0.161, "200 K": 0.166, "250 K": 0.169, "300 K": 0.17, "400 K": 0.172, "500 K": 0.172, "600 K": 0.173}}, "dielectric_response": {"method": "Perturbation theory in r²SCAN+rVV10 by our DFT code, on one shifted k-point, with the ions' part from the harmonic modes at Γ. One soft mode can dominate that part in a cell.", "known_error": "These weren't checked against measurements, and defect levels in a quenched cell's gap can inflate them. In 99 chalcogenide cells the electronic constant was a median 6% above that of a method in VASP, and the static one 9%. In this cell, the program warned that the k-points may be too few for this response.", "electronic_dielectric_constant": 9.21, "static_dielectric_constant": 13.9, "mean_born_charges_e": {"As": 0.11, "Ge": 2.05, "Se": -1.59}}, "run_times": ["r²SCAN+rVV10 relaxation, perturbation theory with a field and Allen–Feldman sums in our DFT code (97 atoms): 879 s on 16 vCPUs (AMD EPYC)."]}